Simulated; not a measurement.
{"formula": "Ba2Ag4Sn5", "space_group": "Immm", "property": "orbital make-up of the electronic states", "method": {"name": "r²SCAN, with Löwdin's projections of the states", "program": "our DFT code", "known_error": "In our tests on 61 crystals, our DFT code and VASP agreed within 0.05 eV on a centre and 1 point on a share nine times in ten, but another choice of orbitals often changes a share by 10 to 60% of itself, and typically moves a centre by 0.1 eV, or by 0.3 for an early metal's d and 0.7 for a metal's p."}, "notes": ["Our DFT code projects the states on free atoms' orbitals, made orthogonal by Löwdin's method, and our own script averages over energy, so counts and shares are approximate.", "A shell's centre is the mean energy of the middle 80% of its filled states, over all its element's atoms, and its marks are the means around their 10% and 90% points. Its count includes its share of the bonds, so a formally empty shell has one too.", "Energies are from the Fermi level, and states are counted down to −12 eV, or −17 for Ba 5p, Sn 5s and Sn 5p. A shell may have gaps between its marks, so its centre is a mean and needn't be a level. Weight in a distant band can pull a mark far out, and the centre too.", "Densities of states are of both spins, and are converged to about 5%, except beside narrow peaks and in dips. Those at the Fermi level are averaged over about 0.1 eV, so beside a steep edge they take in its tail.", "The rest of the states lies in shells that aren't named, such as most elements' outer s, or in no orbital, as between the atoms. Most metals' empty p shells aren't projected on, so their neighbours' counts and shares take in part of that weight.", "The empty d shell of Ba is projected on for the shares, and not for the counts.", "The d shell of Ba is wide enough to take in part of the neighbours' states, so its weight at the Fermi level can be too high.", "These states are calculated without spin–orbit coupling, which would split Ba 5p and Sn 5p."], "values": {"filled_shells": {"Ba 5p": {"electrons_per_atom": 6.0, "centre_eV": -13.93, "lower_mark_eV": -14.0, "upper_mark_eV": -13.6}, "Ag 4d": {"electrons_per_atom": 9.8, "centre_eV": -5.13, "lower_mark_eV": -5.8, "upper_mark_eV": -4.3}, "Sn 5s": {"electrons_per_atom": 1.6, "centre_eV": -7.18, "lower_mark_eV": -9.5, "upper_mark_eV": -2.5}, "Sn 5p": {"electrons_per_atom": 3.1, "centre_eV": -2.64, "lower_mark_eV": -6.8, "upper_mark_eV": -0.6}}, "states_at_the_fermi_level_per_eV_per_atom": 0.42, "mean_states_per_eV_per_atom_in_ranges_from_the_fermi_level": {"−1.5 to 0 eV": 0.42, "−0.3 to 0 eV": 0.35, "0 to 0.3 eV": 0.49, "0 to 1.5 eV": 0.38}, "shares_at_the_fermi_level_percent": {"Sn 5p": 56, "Ba 5d": 20, "Sn 5s": 9, "Ag 4d": 4, "the rest": 10}, "states_at_the_fermi_level_per_eV_per_atom_of_its_element": {"Ba 5d": 0.46, "Ag 4d": 0.049, "Sn 5s": 0.083, "Sn 5p": 0.51}}, "structure": {"cell": {"a": 6.388, "b": 9.318, "c": 10.004}, "sites": [["Ba", "4g", 0, 0.2328, 0], ["Ag", "8l", 0, 0.2427, 0.3504], ["Sn", "2b", 0, 0.5, 0.5], ["Sn", "8m", 0.2484, 0, 0.2781]], "relaxed_in": "r²SCAN", "starting_structure": "a calculated one from the Alexandria database"}, "ground_state": {"method": "r²SCAN", "program": "our DFT code", "energy_above_hull_meV_per_atom": 117, "magnetic_order": "none"}, "notes_on_the_results": {"notes": ["Within 1.5 eV of the Fermi level the density of states, per eV and atom and averaged over about 0.1 eV, is highest (0.59) at the lower end of that range. Within 1.5 eV of the Fermi level it is lowest (0.29) at +1.40 eV."]}, "run_times": {"this_property": ["Our DFT code, r²SCAN single point with density of states, 2 runs (11 atoms, 7×7×7 k-mesh, 12×12×12 k-mesh for the density of states): 34 to 54 s each on 16 vCPUs.", "Of these, the runs added for the analysis of the shells (methods run: r²SCAN) used 9.1 vCPU-minutes.", "Of these, the runs added for the analysis of the Fermi level (methods run: r²SCAN) used 14 vCPU-minutes.", "A calculation may also rest on runs that weren't added for it."]}}